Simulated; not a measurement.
{"formula": "Hg(IO3)2", "space_group": "P2_1", "property": "piezoelectric response", "method": {"name": "r²SCAN+rVV10, from the Berry phases and stresses of strained cells, the Born charges and the vibrations at Γ, at 0 K, with the response to a field in r²SCAN", "program": "dft", "known_error": "In our tests of r²SCAN on three crystals like wurtzite, d₃₃ was 2 to 20% from the measured one, and a soft crystal's coefficients, or those whose electrons' and atoms' parts largely cancel, can be much further off."}, "notes": ["The coefficients are the independent ones of one domain, in Voigt's notation, with x along a and y in the plane of a and b. e is for a held strain, and d for a free crystal. Both change sign in the inverted crystal.", "The values leave out spin–orbit coupling.", "The remaining notes are on the crystal's structure and ground state.", "The gap in r²SCAN+rVV10 is typically 20 to 30% too narrow, by our tests."], "caution": "Some of these results are doubtful; see the notes after them.", "structure": {"cell": {"a": 5.707, "b": 5.616, "c": 8.915, "beta": 102.88}, "sites": [["Hg", "2a", 0.0792, 0, 0.1724], ["I", "2a", 0.2741, 0.4816, 0.5724], ["I", "2a", 0.4355, 0.5209, 0.1526], ["O", "2a", 0.0355, 0.6902, 0.5812], ["O", "2a", 0.1688, 0.3369, 0.0686], ["O", "2a", 0.2294, 0.3216, 0.7449], ["O", "2a", 0.3109, 0.6704, 0.3022], ["O", "2a", 0.3375, 0.7552, 0.0113], ["O", "2a", 0.4714, 0.1718, 0.3402]], "relaxed_in": "r²SCAN+rVV10", "starting_structure": "a measured one from the Crystallography Open Database"}, "values": {"largest_longitudinal_e_C_per_m2": 0.63, "largest_longitudinal_d_pC_per_N": 8.2, "largest_shear_d_pC_per_N": 13.9, "size_of_hydrostatic_d_pC_per_N": 10.4, "largest_longitudinal_g_mV_m_per_N": 65.9, "largest_thickness_coupling_k2_percent": 3.8, "largest_shear_thickness_coupling_k2_percent": 3.1, "largest_clamped_film_e31f_C_per_m2": 0.38, "largest_harvesting_figure_GPa": 1.1, "e_C_per_m2": {"e14": -0.04, "e16": 0.05, "e21": 0.64, "e22": 0.59, "e23": 0.35, "e25": -0.15, "e34": 0.22, "e36": -0.19}, "d_pC_per_N": null, "elastic_constants_GPa": {"C11": 68.0, "C12": 42.6, "C13": 31.6, "C22": 69.5, "C23": 37.3, "C33": 68.1, "C44": 22.4, "C55": 16.8, "C66": 26.7, "C15": 2.8, "C25": -2.0, "C35": -5.5, "C46": 1.0}}, "ground_state": {"method": "r²SCAN+rVV10", "program": "dft", "energy_above_hull_meV_per_atom": 0, "magnetic_order": "none"}, "notes_on_the_results": {"notes": ["Strain coefficients, for a free crystal, as calculated but too unsure to count: d₁₄ = −1.7, d₁₆ = 1.9, d₂₁ = 7.9, d₂₂ = 4.2, d₂₃ = −1.7, d₂₅ = −10.1, d₃₄ = 10.0 and d₃₆ = −7.4 pC/N.", "The longitudinal e is largest in size along (x, y, z) = (−0.38, 0.83, 0.40), at +0.63 C/m². Of that, +0.04 comes from the electrons with the atoms held, and +0.59 from the atoms' shifts.", "A plate's most nearly longitudinal thickness vibration has a coupling k² of up to 3.8%, with the plate's normal along (x, y, z) = (−0.36, 0.82, 0.44). Along it, the static permittivity with the cell held is 14.6, and the stiffness against stretching is 78 GPa. A shear thickness vibration's k² is up to 3.1%, with the normal along (x, y, z) = (−0.44, 0.00, 0.90). Its motion is along (x, y, z) = (0.00, 1.00, 0.00), with an e of 0.27 C/m² in size and a stiffness at zero field of 22.5 GPa. The static permittivity along that normal is 11.9.", "In a film that its substrate holds in the plane, the transverse coefficient e₃₁,f, which is the charge on its faces for a stretch in the plane, is up to 0.38 C/m² in size, with the film's normal along (x, y, z) = (0.56, 0.71, 0.41). With that normal, e₃₁,f is +0.38 C/m² for a stretch along (x, y, z) = (0.83, −0.48, −0.29), against +0.08 for one across that. Of the +0.38, +0.12 comes from the electrons with the atoms held, and +0.26 from the atoms' shifts, to which the vibration at 44 cm⁻¹ (53% Hg, 27% O and 20% I, by kinetic energy) gives +0.41. The harvesting figure e₃₁,f²/ε is up to 1.1 GPa, with the normal along (x, y, z) = (0.57, 0.69, 0.44), where the film's relative permittivity is 15.1.", "The strain coefficients d are too unsure to count one by one, since together they would change by more than a quarter with C₁₁, C₂₂, … C₆₆ each 1 GPa stiffer and the vibrations stiffer by their likely error. Most of that change comes from the vibrations, the lowest of which is at 44 cm⁻¹. The largest longitudinal d is less sensitive, and is 8.2 pC/N in size, with the field along (x, y, z) = (−0.55, 0.66, 0.51). A plate's largest voltage coefficient g is less sensitive, and is 65.9 mV m/N in size, with the field along (x, y, z) = (−0.59, −0.59, 0.55). The largest shear coefficient is less sensitive, and is 13.9 pC/N in size, with the field along b. The hydrostatic coefficient, which is the polarisation that an equal pressure on all sides gives, is less sensitive, and is 10.4 pC/N in size. The least principal strain coefficient for a field along the polar axis is too unsure to count as a result, since a small error in the forces would change it by more than a quarter.", "Without the outer atoms of its molecular groups or complex anions, the crystal is within 0.2 Å of having an inversion centre. So the effect rests on the orientation that those have here.", "Those oversensitive figures came out as follows: the least principal strain coefficient −3.9 pC/N."]}, "run_times": {"this_property": ["r²SCAN+rVV10 finite-difference Γ-point phonons with their ground state (18 atoms, 36 k-points): 3.5 min on 16 vCPUs (Intel Xeon).", "r²SCAN DFPT permittivity and Born charges with their ground state (18 atoms, 36 k-points, further k-points of its own for the field's response): 19 s on 16 vCPUs (Intel Xeon).", "r²SCAN+rVV10 single point with Berry-phase polarisation, 9 runs (18 atoms, 75 k-points): 8 to 15 s each on 16 vCPUs (Intel Xeon), summing to 1.7 min.", "Together these used 89 vCPU-minutes."]}}